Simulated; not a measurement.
{"material": "amorphous SiO₂/largely crystalline HfO₂ with an oxide layer of Po, at 3.6×10¹⁴ cations/cm²", "family": "thinner and thicker dipole layers between amorphous silica and largely crystalline hafnia", "design": {"dopant": "Po", "codopant": null, "share": 50, "cations": 4}, "added_cations_1e14_per_cm2": {"Po": 3.63}, "method": "Learned potentials made this structure. NEP89 quenched the two films, and PET-MAD relaxed them, and then, with every mass set to 25 u, melted the middle of the stack at 5000 K, held it at 3200 K for 4.5 ps, cooled it to 1400 K in 9 ps and then to 100 K, and relaxed it. r²SCAN at 500 eV (PAW, Γ point, dipole correction) then relaxed it for up to 12 steps, towards 0.12 eV/Å. Atoms tagged 0 stayed where the potentials put them, and those tagged 2 moved as one body. The undoped stacks' and crystalline oxides' values were calculated beforehand in the DFT code, with the same PAW files. A threshold shift is the vacuum step of a blank, which is the same stack with a layer of HfO₂, less this stack's. The blank's layer has as many cations as this one. What HSE06 adds to the blank is taken from a blank with eight. No cell was tested for whether bonds still join the silica to the hafnia.", "check_against_measurements": "At this dose the method failed its check. With La, Al and Y, mean shifts from the blank were 0.165 V off, where predicting no shift gives 0.166, though the three came out in the measured order. From the stack with no layer, which wasn't the check's zero, they were 0.05 V off. The measured values were interpolated or scaled from other doses, and the other elements and quantities are unchecked at this one. No measured shift was compared for Po.", "limits": "There is no silicon channel, gate metal or fixed charge, and the layer was put at the interface by hand. The potentials have no explicit long-range electrostatics. PET-MAD's energies favour large dipoles more than r²SCAN's do, so it probably exaggerates differences between layers. The slab's free faces can set its gap. The melt's height is fixed by an assumed volume for each oxide, which the added thickness mostly repeats.", "note": "This is one small glass. Its step scatters from glass to glass by 0.6 to 1.2 V, depending on the layer, so only the mean of many is a prediction. A state's shares are as the DFT code divides it among the atoms, and another division would give other shares.", "zero_of_the_shifts": "The blank only adds HfO₂ to HfO₂, which should shift nothing, yet its vacuum step lies 0.21 ± 0.05 V from that of the stack with no layer, for an unknown cause. So the zero of these shifts is unsure by about that much, and those from the blank were mostly more negative than the measured ones.", "threshold_shift_of_all_cells_V": {"mean": -0.795, "standard_error": 0.072, "cells": 125, "mean_from_the_stack_with_no_layer": -0.567}, "r2SCAN": {"vacuum_step_hafnia_less_silica_eV": -0.097, "slab_gap_eV": 2.108, "highest_filled_state_shares": {"O": 0.96, "Si": 0.0, "Hf": 0.04, "Po": 0.0}, "lowest_empty_state_shares": {"O": 0.45, "Si": 0.02, "Hf": 0.04, "Po": 0.49}, "threshold_shift_V": -1.258, "largest_force_left_eV_per_angstrom": 0.107, "dopants": {"Po": {"effective_coordination_number": 3.61, "oxygen_bond_angstrom": 2.089, "share_of_its_oxygens_on_Si": 0.25, "share_of_its_oxygens_on_Hf": 0.88}}, "Si_O_Si_bridges": 42, "oxygens_on_one_Si": 12, "O_O_bonds": 0}, "structure_from_the_learned_potentials": {"cell_angstrom": [10.5, 10.5, 28.0], "elements": "O O O O O O Si Si O Si Si O Si Si O O O Si O O O O O Si O Si O O O O O O Si O O Si Si Si O Si O O O O Si O O O Si O O Si Si Si O Si O O O Si O Si O O O Si O O O Si O O O Hf O Hf O O Hf O O O O O Hf Hf O O O O O O Hf O Hf O O O O Hf O O O O O O Hf Hf Hf Hf O O Hf O O O Hf Hf O O O Hf O O O Hf Hf Hf O Hf O O O Hf Hf O O Hf O O O O O Hf O Po O Po Po Po O O O O O O", "tags": "010010110101110000001111100001100101110110010101000011100010001111111111211221122212122212112112111122211112121122222122212122222121121112112111111111111111", "positions_angstrom": [[6.141, 8.973, 7.319], [10.5, 3.149, 11.486], [9.391, 1.949, 9.079], [10.166, 5.298, 6.273], [1.12, 7.816, 9.857], [6.963, 2.756, 8.432], [8.314, 3.196, 9.25], [2.87, 9.07, 15.396], [1.742, 6.793, 5.501], [4.613, 8.898, 10.489], [8.683, 5.002, 6.879], [9.249, 0.602, 11.155], [7.444, 2.862, 12.385], [2.305, 0.781, 13.408], [5.403, 3.307, 6.474], [3.148, 7.397, 7.678], [1.824, 9.548, 8.002], [3.17, 6.574, 6.273], [3.683, 3.306, 8.452], [4.172, 9.455, 9.068], [5.214, 7.415, 10.147], [8.818, 2.218, 13.101], [9.253, 7.091, 10.531], [3.796, 3.417, 10.101], [3.564, 8.567, 11.69], [0.199, 6.823, 6.023], [8.494, 9.266, 6.595], [4.538, 7.1, 5.545], [6.724, 8.22, 5.024], [4.625, 2.097, 10.517], [1.639, 4.21, 13.39], [7.877, 6.436, 6.658], [0.592, 8.653, 8.589], [2.412, 3.48, 10.885], [10.077, 9.801, 9.072], [9.066, 0.426, 9.544], [0.311, 7.101, 11.055], [7.358, 8.363, 13.88], [7.638, 0.006, 8.833], [8.067, 6.612, 11.506], [7.009, 9.893, 14.085], [3.407, 5.007, 6.525], [8.854, 4.558, 8.453], [0.884, 5.607, 11.21], [5.357, 8.448, 5.962], [8.785, 5.659, 12.618], [4.016, 9.436, 6.304], [4.258, 8.315, 14.902], [8.147, 7.855, 5.813], [7.968, 3.675, 6.194], [6.979, 1.038, 6.486], [7.304, 10.127, 7.307], [5.028, 1.062, 11.684], [5.551, 5.852, 9.884], [5.057, 8.024, 17.851], [4.506, 4.257, 7.44], [0.11, 7.644, 7.425], [5.345, 5.358, 8.354], [7.366, 7.88, 12.301], [3.329, 9.028, 7.753], [9.567, 7.525, 5.045], [6.842, 2.643, 6.822], [7.827, 3.248, 10.829], [0.976, 1.064, 12.528], [3.711, 0.935, 12.645], [10.042, 1.705, 12.067], [4.573, 4.791, 10.647], [2.506, 6.663, 13.252], [7.009, 5.796, 10.582], [1.253, 4.153, 11.82], [0.31, 8.014, 12.386], [6.587, 5.328, 16.434], [10.3, 3.489, 22.974], [3.27, 2.08, 16.492], [1.255, 8.179, 18.218], [10.298, 10.179, 21.449], [5.048, 9.061, 21.162], [6.593, 4.627, 19.154], [5.022, 9.992, 18.426], [5.047, 6.339, 20.962], [5.049, 3.809, 21.152], [6.796, 3.49, 22.972], [4.22, 1.512, 18.214], [8.548, 9.064, 21.156], [4.975, 3.288, 18.973], [6.798, 4.928, 21.442], [10.3, 6.295, 22.914], [10.296, 1.046, 22.926], [6.854, 2.238, 18.452], [1.547, 9.059, 21.157], [1.968, 3.854, 16.178], [0.934, 5.371, 18.571], [1.547, 7.587, 22.546], [9.858, 10.273, 14.138], [2.135, 5.508, 14.935], [8.549, 3.814, 21.16], [6.426, 7.259, 14.631], [2.193, 9.719, 13.998], [4.946, 1.949, 15.082], [6.717, 0.854, 15.432], [5.056, 1.088, 20.965], [8.548, 6.342, 20.96], [3.295, 8.735, 22.976], [6.844, 10.209, 19.306], [3.198, 9.894, 19.334], [9.501, 4.506, 16.581], [7.746, 3.881, 17.661], [1.548, 2.34, 22.551], [5.153, 6.843, 16.32], [5.047, 7.588, 22.549], [1.458, 1.762, 17.601], [8.472, 0.603, 16.684], [10.3, 4.926, 21.443], [3.298, 6.293, 22.918], [1.552, 6.336, 20.96], [10.296, 8.737, 22.973], [3.298, 10.174, 21.448], [0.305, 8.452, 14.257], [6.797, 6.296, 22.917], [6.798, 8.738, 22.975], [8.549, 1.094, 20.965], [0.557, 3.728, 17.633], [1.55, 3.807, 21.156], [8.799, 7.877, 14.572], [3.299, 3.487, 22.973], [3.299, 4.925, 21.443], [8.547, 7.592, 22.544], [5.05, 2.342, 22.547], [3.3, 1.045, 22.917], [8.409, 0.948, 18.827], [1.544, 1.087, 20.968], [5.839, 10.299, 16.666], [3.251, 6.207, 16.786], [6.798, 10.18, 21.45], [5.669, 3.867, 15.152], [10.182, 10.453, 19.232], [4.338, 5.418, 14.679], [8.548, 2.341, 22.551], [0.507, 9.924, 16.415], [9.39, 2.822, 18.486], [6.802, 1.047, 22.925], [5.498, 10.114, 11.114], [3.453, 4.53, 19.342], [1.451, 10.148, 18.32], [6.77, 3.964, 13.374], [8.75, 5.671, 14.713], [7.301, 2.868, 15.883], [4.367, 7.123, 13.006], [2.517, 6.682, 18.745], [10.256, 1.069, 15.613], [6.332, 1.661, 12.434], [1.813, 7.842, 15.507], [2.16, 1.595, 14.783], [0.186, 6.25, 14.748], [4.591, 3.656, 16.958], [3.126, 10.119, 16.6]]}, "structure_after_r2SCAN": {"cell_angstrom": [10.5, 10.5, 28.0], "elements": "O O O O O O Si Si O Si Si O Si Si O O O Si O O O O O Si O Si O O O O O O Si O O Si Si Si O Si O O O O Si O O O Si O O Si Si Si O Si O O O Si O Si O O O Si O O O Si O O O Hf O Hf O O Hf O O O O O Hf Hf O O O O O O Hf O Hf O O O O Hf O O O O O O Hf Hf Hf Hf O O Hf O O O Hf Hf O O O Hf O O O Hf Hf Hf O Hf O O O Hf Hf O O Hf O O O O O Hf O Po O Po Po Po O O O O O O", "tags": "010010110101110000001111100001100101110110010101000011100010001111111111211221122212122212112112111122211112121122222122212122222121121112112111111111111111", "positions_angstrom": [[6.141, 8.973, 7.319], [10.472, 2.986, 11.338], [9.391, 1.949, 9.079], [10.166, 5.298, 6.273], [1.098, 7.786, 9.85], [6.963, 2.756, 8.432], [8.313, 3.184, 9.252], [2.826, 8.772, 15.173], [1.742, 6.793, 5.501], [4.657, 8.818, 10.458], [8.683, 5.002, 6.879], [9.134, 0.528, 11.126], [7.459, 2.732, 12.373], [2.239, 0.526, 13.245], [5.403, 3.307, 6.474], [3.148, 7.397, 7.678], [1.824, 9.548, 8.002], [3.17, 6.574, 6.273], [3.683, 3.306, 8.452], [4.172, 9.455, 9.068], [5.334, 7.387, 10.065], [8.855, 2.122, 13.072], [9.25, 6.897, 10.457], [3.817, 3.367, 10.095], [3.642, 8.373, 11.645], [0.199, 6.823, 6.023], [8.494, 9.266, 6.595], [4.538, 7.1, 5.545], [6.724, 8.22, 5.024], [4.712, 2.088, 10.514], [1.493, 3.981, 13.282], [7.877, 6.436, 6.658], [0.592, 8.653, 8.589], [2.429, 3.329, 10.859], [10.077, 9.801, 9.072], [9.055, 0.42, 9.52], [0.305, 6.942, 10.982], [7.281, 8.057, 13.828], [7.638, 0.006, 8.833], [8.1, 6.39, 11.46], [6.845, 9.569, 13.963], [3.407, 5.007, 6.525], [8.854, 4.558, 8.453], [0.891, 5.439, 11.034], [5.357, 8.448, 5.962], [8.81, 5.431, 12.565], [4.016, 9.436, 6.304], [4.21, 7.985, 14.746], [8.147, 7.855, 5.813], [7.968, 3.675, 6.194], [6.979, 1.038, 6.486], [7.304, 10.127, 7.307], [5.031, 0.972, 11.642], [5.566, 5.805, 9.874], [4.919, 7.629, 17.701], [4.506, 4.257, 7.44], [0.11, 7.644, 7.425], [5.345, 5.358, 8.354], [7.359, 7.623, 12.247], [3.329, 9.028, 7.753], [9.567, 7.525, 5.045], [6.842, 2.643, 6.822], [7.806, 3.146, 10.824], [0.945, 0.851, 12.333], [3.65, 0.767, 12.492], [10.025, 1.574, 11.998], [4.522, 4.792, 10.639], [2.47, 6.337, 13.077], [7.009, 5.611, 10.546], [1.202, 3.994, 11.701], [0.258, 7.735, 12.376], [6.475, 4.932, 16.287], [10.095, 2.89, 22.771], [3.093, 1.711, 16.328], [1.076, 7.707, 17.978], [10.093, 9.58, 21.246], [4.843, 8.462, 20.959], [6.417, 4.122, 18.983], [4.845, 9.591, 18.291], [4.842, 5.74, 20.76], [4.844, 3.21, 20.95], [6.591, 2.891, 22.769], [4.005, 1.096, 18.057], [8.343, 8.465, 20.953], [4.782, 2.843, 18.794], [6.593, 4.329, 21.24], [10.096, 5.696, 22.711], [10.091, 0.447, 22.723], [6.665, 1.742, 18.212], [1.342, 8.46, 20.954], [1.809, 3.525, 16.027], [0.697, 4.946, 18.366], [1.342, 6.988, 22.343], [9.752, 10.02, 13.902], [2.023, 5.236, 14.819], [8.344, 3.215, 20.957], [6.364, 6.9, 14.522], [2.169, 9.453, 13.796], [4.775, 1.587, 14.928], [6.53, 0.483, 15.328], [4.851, 0.489, 20.762], [8.343, 5.743, 20.757], [3.09, 8.136, 22.773], [6.693, 9.692, 19.107], [2.995, 9.372, 19.118], [9.318, 4.054, 16.354], [7.585, 3.403, 17.508], [1.343, 1.741, 22.348], [5.035, 6.458, 16.195], [4.842, 6.989, 22.346], [1.252, 1.33, 17.367], [8.331, 0.177, 16.483], [10.095, 4.327, 21.24], [3.094, 5.694, 22.715], [1.348, 5.738, 20.757], [10.091, 8.138, 22.77], [3.093, 9.574, 21.245], [0.165, 8.187, 14.25], [6.592, 5.697, 22.714], [6.593, 8.139, 22.772], [8.344, 0.495, 20.762], [0.38, 3.294, 17.427], [1.345, 3.208, 20.953], [8.689, 7.623, 14.583], [3.094, 2.888, 22.77], [3.094, 4.326, 21.24], [8.342, 6.993, 22.342], [4.845, 1.743, 22.344], [3.096, 0.446, 22.714], [8.231, 0.448, 18.659], [1.339, 0.488, 20.765], [5.65, 9.899, 16.525], [3.123, 5.834, 16.652], [6.593, 9.581, 21.247], [5.518, 3.5, 15.018], [9.983, 9.926, 18.991], [4.251, 5.082, 14.52], [8.344, 1.742, 22.348], [0.338, 9.514, 16.162], [9.218, 2.345, 18.28], [6.598, 0.448, 22.722], [5.531, 10.042, 11.072], [3.213, 4.042, 19.125], [1.263, 9.664, 18.108], [6.797, 3.85, 13.351], [8.618, 5.381, 14.648], [7.149, 2.467, 15.695], [4.307, 6.823, 12.884], [2.29, 6.208, 18.606], [10.07, 0.708, 15.46], [6.321, 1.541, 12.465], [1.792, 7.536, 15.299], [2.005, 1.305, 14.621], [0.065, 5.96, 14.759], [4.451, 3.27, 16.792], [2.979, 9.795, 16.404]]}, "run_times": ["melt and quench of 2 cells with the learned potential PET-MAD, 64 runs (156 atoms): 1,996 to 5,693 s each on 4 vCPUs (AMD EPYC, Intel Xeon).", "r²SCAN relaxation, 128 runs (156 atoms): 351 to 2,498 s each on 16 vCPUs (AMD EPYC, Intel Xeon).", "HSE06 single point, 4 runs (156 atoms): 860 to 1,402 s each on 16 vCPUs (AMD EPYC, Intel Xeon)."]}